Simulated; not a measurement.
{"formula": "Rb2GeW3O12", "space_group": "C2", "property": "electric field gradients and quadrupole couplings", "method": {"name": "r²SCAN", "program": "dft", "known_error": "In our tests on 74 crystals, 83 quadrupole couplings of various elements lay typically 10% from the measured ones, and within 25% four times in five, though small ones can be far off."}, "notes": ["The gradients are for atoms at rest. Vzz is the tensor's principal value of largest size. A coupling is the size of eQVzz/h, for the isotope's tabulated quadrupole moment Q (Stone, IAEA, INDC(NDS)-0833, 2021). A site's number counts its element's sites in the structure's order.", "Spin–orbit coupling is left out, which can move the gradients at and beside W. In our tests it moved some heavy elements' by next to nothing, and Bi's in Bi₂Se₃ by over half.", "We haven't compared a gradient at W1 and W2 with measurement, so the known error doesn't cover it.", "The remaining notes are on the crystal's structure and ground state.", "In a wide-gap oxide of Ti, V, Nb, Ta, Mo or W, the gap in r²SCAN is typically 0 to 15% below the measured edge of absorption, by our tests."], "caution": "Some of these results are doubtful; see the notes after them.", "structure": {"cell": {"a": 11.992, "b": 7.367, "c": 7.048, "beta": 122.67}, "sites": [["Rb", "4c", 0.1341, 0, 0.3711], ["Ge", "2a", 0, 0.4458, 0], ["W", "2b", 0, 0.4874, 0.5], ["W", "4c", 0.2495, 0.2326, 0.9799], ["O", "4c", 0.0592, 0.4483, 0.3071], ["O", "4c", 0.1233, 0.6282, 0.0576], ["O", "4c", 0.1245, 0.2655, 0.0576], ["O", "4c", 0.1291, 0.6466, 0.6844], ["O", "4c", 0.1326, 0.2752, 0.6815], ["O", "4c", 0.1807, 0.9572, 0.9433]], "relaxed_in": "r²SCAN", "starting_structure": "a guess, made by putting other elements into another crystal's structure, and relaxing or resizing it with learned potentials"}, "values": {"sites": {"Rb": {"Vzz_1e21_V_per_m2": -1.56, "asymmetry": 0.3, "Vzz_axis": "at 25° to its shortest bond (to O)", "isotope": "87Rb", "quadrupole_coupling_size_MHz": 5.03, "highest_NQR_line_MHz": 2.55}, "Ge": {"Vzz_1e21_V_per_m2": -1.13, "asymmetry": 0.52, "isotope": "73Ge", "quadrupole_coupling_size_MHz": 5.36, "highest_NQR_line_MHz": 0.874}, "W1": {"Vzz_1e21_V_per_m2": -34.5, "asymmetry": 0.38}, "W2": {"Vzz_1e21_V_per_m2": -38.1, "asymmetry": 0.2}, "O1": {"Vzz_1e21_V_per_m2": 6.69, "asymmetry": 0.44, "isotope": "17O", "quadrupole_coupling_size_MHz": 4.14, "highest_NQR_line_MHz": 1.2}, "O2": {"Vzz_1e21_V_per_m2": 5.01, "asymmetry": 0.4, "isotope": "17O", "quadrupole_coupling_size_MHz": 3.1, "highest_NQR_line_MHz": 0.902}, "O3": {"Vzz_1e21_V_per_m2": 7.87, "asymmetry": 0.24, "isotope": "17O", "quadrupole_coupling_size_MHz": 4.87, "highest_NQR_line_MHz": 1.45}, "O4": {"Vzz_1e21_V_per_m2": -2.97, "asymmetry": 0.86, "isotope": "17O", "quadrupole_coupling_size_MHz": 1.84, "highest_NQR_line_MHz": 0.497}, "O5": {"Vzz_1e21_V_per_m2": 3.35, "asymmetry": 0.9, "isotope": "17O", "quadrupole_coupling_size_MHz": 2.07, "highest_NQR_line_MHz": 0.557}, "O6": {"Vzz_1e21_V_per_m2": 3.39, "asymmetry": 0.83, "isotope": "17O", "quadrupole_coupling_size_MHz": 2.1, "highest_NQR_line_MHz": 0.571}}}, "ground_state": {"method": "r²SCAN", "program": "dft", "energy_above_hull_meV_per_atom": 0, "magnetic_order": "none"}, "notes_on_the_results": {"notes": ["Where the asymmetry is near 1, Vzz's sign and axis say little."]}, "run_times": {"this_property": ["r²SCAN single point with electric field gradients (18 atoms, 150 k-points): 11 s on 16 vCPUs (AMD EPYC)."]}}